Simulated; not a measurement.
{"formula": "Zr6Ru5Zn", "space_group": "Immm", "property": "orbital make-up of the electronic states", "method": {"name": "r²SCAN, with Löwdin's projections of the states", "program": "our DFT code", "known_error": "In our tests on 61 crystals, our DFT code and VASP agreed within 0.05 eV on a centre and 1 point on a share nine times in ten, but another choice of orbitals often changes a share by 10 to 60% of itself, and typically moves a centre by 0.1 eV, or by 0.3 for an early metal's d and 0.7 for a metal's p."}, "notes": ["Our DFT code projects the states on free atoms' orbitals, made orthogonal by Löwdin's method, and our own script averages over energy, so counts and shares are approximate.", "A shell's centre is the mean energy of the middle 80% of its filled states, over all its element's atoms, and its marks are the means around their 10% and 90% points. Its count includes its share of the bonds, so a formally empty shell has one too.", "In our tests against measurement (in arXiv:1505.05245 and arXiv:2007.11150), r²SCAN put the d states of Zn and Cd 1.6 to 3.2 eV too high.", "Energies are from the Fermi level, and states are counted down to −12 eV, or −17 for Zr 4d and Zn 3d. A shell may have gaps between its marks, so its centre is a mean and needn't be a level. Weight in a distant band can pull a mark far out, and the centre too.", "Densities of states are of both spins, and are converged to about 5%, except beside narrow peaks and in dips. Those at the Fermi level are averaged over about 0.1 eV, so beside a steep edge they take in its tail.", "The rest of the states lies in shells that aren't named, such as most elements' outer s, or in no orbital, as between the atoms. Most metals' empty p shells aren't projected on, so their neighbours' counts and shares take in part of that weight."], "structure": {"cell": {"a": 4.623, "b": 6.543, "c": 13.895}, "sites": [["Zr", "4g", 0, 0.2462, 0], ["Zr", "8l", 0, 0.2512, 0.3319], ["Ru", "2b", 0, 0.5, 0.5], ["Ru", "4i", 0, 0, 0.1671], ["Ru", "4j", 0.5, 0, 0.3341], ["Zn", "2c", 0.5, 0.5, 0]], "relaxed_in": "r²SCAN", "starting_structure": "a calculated one from the Alexandria database"}, "values": {"filled_shells": {"Zr 4d": {"electrons_per_atom": 3.0, "centre_eV": -2.76, "lower_mark_eV": -4.5, "upper_mark_eV": -0.8}, "Ru 4d": {"electrons_per_atom": 7.4, "centre_eV": -2.79, "lower_mark_eV": -4.1, "upper_mark_eV": -1.6}, "Zn 3d": {"electrons_per_atom": 9.9, "centre_eV": -7.66, "lower_mark_eV": -7.7, "upper_mark_eV": -7.6}}, "states_at_the_fermi_level_per_eV_per_atom": 0.34, "mean_states_per_eV_per_atom_in_ranges_from_the_fermi_level": {"−1.5 to 0 eV": 0.46, "−0.3 to 0 eV": 0.32, "0 to 0.3 eV": 0.36, "0 to 1.5 eV": 1.01}, "shares_at_the_fermi_level_percent": {"Zr 4d": 49, "Ru 4d": 29, "the rest": 21}, "states_at_the_fermi_level_per_eV_per_atom_of_its_element": {"Zr 4d": 0.34, "Ru 4d": 0.24, "Zn 3d": 0.012}}, "ground_state": {"method": "r²SCAN", "program": "our DFT code", "energy_above_hull_meV_per_atom": 36, "magnetic_order": "none"}, "notes_on_the_results": {"notes": ["Within 1.5 eV of the Fermi level the density of states, per eV and atom and averaged over about 0.1 eV, is highest (1.56) at +1.40 eV. Within 1.5 eV of the Fermi level it is lowest (0.31) at −0.10 eV."]}, "run_times": {"this_property": ["Our DFT code, r²SCAN single point with density of states (12 atoms, 8×8×8 k-mesh, 15×15×15 k-mesh for the density of states): 45 s on 16 vCPUs (AMD EPYC)."]}}